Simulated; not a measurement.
{"formula": "Na2USnCl8", "space_group": "P2/m", "property": "electric field gradients and quadrupole couplings", "method": {"name": "r²SCAN+U (U = 1 eV on uranium)", "program": "dft", "known_error": "In our tests on 74 crystals, none a known magnet or with a U, 83 quadrupole couplings lay typically 10% from the measured ones, but small ones can be far off, and in four salts with nearly degenerate d orbitals Fe's Mössbauer splittings were mostly 1.6 to 3 times too large."}, "notes": ["The gradients are for atoms at rest. Vzz is the tensor's principal value of largest size. A coupling is the size of eQVzz/h, for the isotope's tabulated quadrupole moment Q (Stone, IAEA, INDC(NDS)-0833, 2021). A site's number counts its element's sites in the structure's order.", "Spin–orbit coupling is left out, which can move the gradients at and beside U and Sn. In our tests it moved some heavy elements' by next to nothing, and Bi's in Bi₂Se₃ by over half.", "The gradients are those of the magnetic state, whose order, uneven filling of the orbitals or slight distortion can give a site a gradient or an asymmetry that the structure's symmetry forbids. Where it makes a site's atoms differ, the largest is given. An NQR line leaves out the hyperfine field of that order, which would split it.", "The remaining notes are on the crystal's structure and ground state.", "The ground state's moments on uranium are the spins alone, without the orbital moments that spin–orbit coupling brings. The real moments on uranium, and their order, may be quite different, or they may vanish.", "In our tests on UO₂, CeO₂ and CeF₃, the gap in r²SCAN+U was about 1 to 3 eV too narrow (against the measured gaps in Chen and Kaltsoyannis, J. Phys. Chem. C 126, 11426, 2022; Lukens et al., Chemical Science, 2023; and Itoh et al., Journal of Luminescence, 2009).", "r²SCAN+U can choose the wrong magnetic order, or give one to a crystal that really has none."], "caution": "The crystal's structure or ground state is in some doubt; see the notes after the results.", "structure": {"cell": {"a": 6.316, "b": 8.531, "c": 6.556, "beta": 92.52}, "sites": [["Na", "2i", 0, 0.259, 0], ["U", "1g", 0.5, 0, 0.5], ["Sn", "1h", 0.5, 0.5, 0.5], ["Cl", "2m", 0.2325, 0, 0.1776], ["Cl", "2n", 0.2247, 0.5, 0.172], ["Cl", "4o", 0.2791, 0.2277, 0.6612]], "relaxed_in": "r²SCAN+U (U = 1 eV on uranium)", "starting_structure": "a calculated one from the Alexandria database"}, "values": {"sites": {"Na": {"Vzz_1e21_V_per_m2": 0.7, "asymmetry": 0.39, "isotope": "23Na", "quadrupole_coupling_size_MHz": 1.77, "highest_NQR_line_MHz": 0.908}, "U": {"Vzz_1e21_V_per_m2": null}, "Sn": {"Vzz_1e21_V_per_m2": -16.5, "asymmetry": 0.21}, "Cl1": {"Vzz_1e21_V_per_m2": 5.04, "asymmetry": 0.48, "Vzz_axis": "towards a neighbouring U", "isotope": "35Cl", "quadrupole_coupling_size_MHz": 9.96, "highest_NQR_line_MHz": 5.16}, "Cl2": {"Vzz_1e21_V_per_m2": 5.85, "asymmetry": 0.48, "Vzz_axis": "towards a neighbouring Sn", "isotope": "35Cl", "quadrupole_coupling_size_MHz": 11.6, "highest_NQR_line_MHz": 5.99}, "Cl3": {"Vzz_1e21_V_per_m2": -5.9, "asymmetry": 0.38, "Vzz_axis": "at 88° to its shortest bond (to U)", "isotope": "35Cl", "quadrupole_coupling_size_MHz": 11.6, "highest_NQR_line_MHz": 5.96}}}, "ground_state": {"method": "r²SCAN+U", "program": "dft", "energy_above_hull_meV_per_atom": 39, "magnetic_order": "ferromagnetic", "kind_of_order_is_decided_in_this_method": false}, "notes_on_the_results": {"notes": ["In 10²¹ V/m², Vzz comes out as +17.4 (asymmetry 0.66) at U. That isn't given as a value, since the f shell may be partly filled, and this calculation can't be relied on for which of its orbitals are filled.", "By Löwdin's projections, Cl1's p orbital along the axis of Vzz holds 1.75 electrons, and the two across it 1.87 each on average; Cl2's p orbital along the axis of Vzz holds 1.78 electrons, and the two across it 1.93 each on average; Cl3's p orbital along the axis of Vzz holds 1.86 electrons, and the two across it 1.76 each on average. These counts move charge from anions to cations, so they compare only between sites with like neighbours, and to about 0.03 electron. In our tests an imbalance of under 0.2 electron followed the gradient poorly.", "The remaining notes are on the crystal's structure and ground state.", "The magnetic order is undecided, since the lowest states are too close to rank with confidence.", "The electrons with a U may settle in several states, and this is the lowest that a search found in this cell."]}, "run_times": {"this_property": ["r²SCAN+U single point with electric field gradients (12 atoms, 108 k-points, spin-polarised): 22 s on 16 vCPUs (Intel Xeon).", "r²SCAN+U single point (12 atoms, 108 k-points, spin-polarised): 37 s on 16 vCPUs (Intel Xeon).", "Together these used 16 vCPU-minutes."]}}